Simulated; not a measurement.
{"material": "amorphous Si₀.₆B₀.₄O₁.₈ on monolayer WS₂", "family": "amorphous insulators on monolayer channels", "design": {"channel": "WS2", "host": "Si", "guest": "B", "share": 0.4, "nitrogen": 0}, "what": "one periodic stack of amorphous Si₀.₆B₀.₄O₁.₈ and monolayer WS₂, with two interfaces", "formula": "W12B20H8O94S24Si30", "method": "A stack is periodic, with one perfect trigonal prismatic sheet of 12 formula units between the two faces of a film of the insulator. The film was melted and quenched alone by the learned potential PET-MAD, with every mass set to 25 u, and four hydrogens on each face, which extra anions balance (two H₂O in an oxide). Restraints kept it within 21 Å, the anions apart, and each hydrogen on an anion near its face. That potential, with D3's dispersion, laid the sheet on the film and set the stack's height. Then r²SCAN+rVV10 relaxed its atoms for up to about eight steps at Γ, and r²SCAN at one other k-point lined up the sheet and the film's middle by the potentials at their atoms. The insulator's edges are medians over 6 cells of the glass alone, which PET-MAD quenched and r²SCAN relaxed. They are from PBE0 with 1/ε∞ of exact exchange, in one snapshot of PET-MAD's zero-point and 300 K vibrations. The sheet is cut from the 2H crystal, as r²SCAN+rVV10 relaxes that. Its edges are the free sheet's in HSE06, each moved as spin–orbit coupling moves r²SCAN's. The code is our DFT code, but for the crystal, the spin–orbit shifts and the glass's ε∞, which are VASP's.", "check_against_measurements": {"summary": "This method failed its check, against 20 barriers for holes by photoemission on MoS₂ and WS₂ of one or more layers. A change of insulator was 1.31 eV off (root mean square), where 0.5 was allowed and predicting no change gives 1.28. The values were 1.0 eV off, and the worst, one each of TiO₂ and ZnO, 2.5 eV. Three changes of channel on silica were 0.95 eV off, against 0.57. Six conduction edges by internal photoemission were from 0.4 eV too low to 1.4 eV too high. These figures are from before hydrogen was tethered to the anions in the melt. The channel's gap, which the barrier for electrons subtracts, is unchecked, as are the density, the permittivity and the bonds.", "properties": {}}, "caveats": ["The barriers rest on the dipoles of the film's faces, which the potential and the assumed amount of hydrogen set, and the standard errors leave that out. The potential feels no long-range field, and nothing keeps a film unpolarised. So a stack's barriers are for the film's middle, between faces whose own can differ by 2 eV. An insulator that is grown on a sheet may meet it quite differently, and its screening of the sheet's gap isn't included.", "A stack has a gap if r²SCAN gives it over 0.3 eV at its one k-point. The others are averaged in, and the mean is unsound if they are the majority.", "By our own rule, a cell is partly crystallised if its cations' strongest Bragg peak is over half a perfect crystal's. Glassy ones have 0.15 to 0.4 of it, and some lie between.", "The hybrid's gaps of these glasses can miss those of real films by about 2 eV either way. Silica's is 9.9 eV against a measured 8.9 (Afanas'ev and Stesmans, 2000).", "The quick quench leaves defects in some films, such as molecules of water, or silicon with under four anions."], "against_photoemission": "This very pair wasn't compared. In the check's SiO₂ on monolayer WS₂, the barrier for holes is 0.97 eV above one group's measured value. In the check's SiO₂ on multilayer WS₂, the insulator's conduction edge over the channel's valence edge is 0.59 eV above one group's measured value, and the barrier for holes is 0.85 eV above one group's measured value. This design may miss by another amount.", "this_stack": {"electron_barrier_ev": 3.242, "hole_barrier_ev": 5.063, "r2scan_gap_at_one_k_point_ev": 2.473}, "mean_of_all_stacks": {"electron_barrier_ev": 3.089, "hole_barrier_ev": 5.216, "percent_with_a_gap": 93.75}, "partly_crystallised": false, "strongest_bragg_peak_of_the_cations": 0.17, "closest_pair_across_without_hydrogen": {"atoms": "S–O", "angstrom": 3.06}, "hydrogens_on_no_anion": 0, "oxygens_with_two_or_more_hydrogens": 0, "silicons_with_under_four_anions": 0, "quench_ps": 14.1, "structure_from_learned_potential": {"lattice_angstrom": [[10.97, 0.0, 0.0], [-5.485, 9.5, 0.0], [0.0, 0.0, 27.663]], "sites_fractional": [["W", 0.1754, 0.6692, 0.0479], ["S", 0.8419, 0.3352, 0.9916], ["S", 0.843, 0.3367, 0.1047], ["W", 0.3424, 0.0025, 0.0482], ["S", 0.009, 0.6686, 0.9911], ["S", 0.0089, 0.6695, 0.1044], ["W", 0.1755, 0.1694, 0.048], ["S", 0.8421, 0.8361, 0.9916], ["S", 0.844, 0.836, 0.104], ["W", 0.3429, 0.5033, 0.0481], ["S", 0.0083, 0.1692, 0.9917], ["S", 0.0089, 0.1698, 0.1043], ["W", 0.5086, 0.836, 0.0488], ["S", 0.176, 0.5025, 0.9913], ["S", 0.1764, 0.5032, 0.1041], ["W", 0.5098, 0.3361, 0.0482], ["S", 0.1762, 0.0032, 0.9915], ["S", 0.1749, 0.0025, 0.1042], ["W", 0.676, 0.6694, 0.0482], ["S", 0.3428, 0.3362, 0.9917], ["S", 0.3427, 0.3361, 0.1044], ["W", 0.842, 0.0025, 0.0483], ["S", 0.5099, 0.6708, 0.9919], ["S", 0.5098, 0.6695, 0.1049], ["W", 0.6754, 0.1695, 0.0487], ["S", 0.3432, 0.836, 0.9918], ["S", 0.3412, 0.8357, 0.1049], ["W", 0.8427, 0.5026, 0.0479], ["S", 0.5095, 0.1694, 0.9918], ["S", 0.5084, 0.1697, 0.105], ["W", 0.0094, 0.8354, 0.0476], ["S", 0.6757, 0.5028, 0.9916], ["S", 0.6764, 0.5034, 0.1046], ["W", 0.0092, 0.3365, 0.048], ["S", 0.6743, 0.0028, 0.9928], ["S", 0.6761, 0.0028, 0.1051], ["O", 0.2931, 0.6374, 0.7468], ["O", 0.1638, 0.9623, 0.5808], ["O", 0.6116, 0.8848, 0.6169], ["Si", 0.8523, 0.0373, 0.7585], ["O", 0.9416, 0.6906, 0.7588], ["O", 0.8453, 0.9902, 0.363], ["O", 0.0582, 0.18, 0.4135], ["O", 0.3961, 0.1204, 0.3352], ["O", 0.7937, 0.1829, 0.8727], ["O", 0.1196, 0.5055, 0.6752], ["Si", 0.2254, 0.2458, 0.4184], ["O", 0.6336, 0.5468, 0.5245], ["B", 0.1189, 0.7906, 0.2572], ["Si", 0.935, 0.9498, 0.6616], ["O", 0.0705, 0.0772, 0.2106], ["Si", 0.3088, 0.2048, 0.3242], ["B", 0.0346, 0.5088, 0.585], ["O", 0.9022, 0.608, 0.6659], ["Si", 0.2342, 0.6571, 0.6961], ["O", 0.3546, 0.4972, 0.5616], ["O", 0.6952, 0.1143, 0.3521], ["O", 0.8018, 0.4914, 0.5115], ["O", 0.2277, 0.9045, 0.392], ["Si", 0.9042, 0.325, 0.7543], ["O", 0.4284, 0.971, 0.6147], ["O", 0.5186, 0.6209, 0.4323], ["O", 0.585, 0.9691, 0.8588], ["O", 0.7708, 0.9637, 0.8979], ["O", 0.95, 0.394, 0.6145], ["O", 0.5573, 0.4099, 0.6861], ["B", 0.1584, 0.4493, 0.2131], ["Si", 0.6622, 0.4647, 0.4793], ["Si", 0.2441, 0.9691, 0.3378], ["O", 0.3217, 0.3144, 0.7385], ["O", 0.7899, 0.5852, 0.5919], ["O", 0.5219, 0.4372, 0.2143], ["Si", 0.5513, 0.9059, 0.8048], ["O", 0.9371, 0.8201, 0.513], ["O", 0.4518, 0.1603, 0.7781], ["O", 0.8595, 0.7146, 0.8441], ["B", 0.1297, 0.2062, 0.2105], ["O", 0.7486, 0.8734, 0.2002], ["O", 0.0247, 0.4201, 0.2057], ["O", 0.0221, 0.4657, 0.781], ["B", 0.5569, 0.2016, 0.4453], ["O", 0.6413, 0.6433, 0.3604], ["Si", 0.2877, 0.9987, 0.4414], ["Si", 0.707, 0.6024, 0.3153], ["Si", 0.3507, 0.5441, 0.4401], ["Si", 0.9984, 0.7532, 0.8125], ["B", 0.5466, 0.348, 0.6416], ["B", 0.9832, 0.4122, 0.6625], ["O", 0.6845, 0.9317, 0.2862], ["O", 0.5895, 0.4478, 0.2958], ["O", 0.8054, 0.1383, 0.4289], ["B", 0.1755, 0.0461, 0.6199], ["O", 0.5905, 0.2467, 0.8521], ["O", 0.4426, 0.0379, 0.7067], ["O", 0.0307, 0.0166, 0.8862], ["O", 0.8978, 0.3943, 0.3024], ["O", 0.6702, 0.2449, 0.416], ["Si", 0.7501, 0.2837, 0.8426], ["O", 0.5461, 0.2996, 0.4727], ["O", 0.1938, 0.3425, 0.2082], ["Si", 0.4443, 0.8338, 0.6141], ["O", 0.6882, 0.9769, 0.7698], ["O", 0.2085, 0.9137, 0.4902], ["O", 0.1117, 0.9226, 0.8116], ["Si", 0.4509, 0.503, 0.6059], ["B", 0.9056, 0.607, 0.6163], ["O", 0.4554, 0.0619, 0.4467], ["Si", 0.6697, 0.8074, 0.251], ["B", 0.3706, 0.6442, 0.2573], ["O", 0.8697, 0.9993, 0.704], ["Si", 0.8949, 0.0611, 0.4159], ["O", 0.1276, 0.4823, 0.8709], ["O", 0.5031, 0.7078, 0.2393], ["O", 0.2909, 0.3801, 0.4535], ["O", 0.0252, 0.6496, 0.2607], ["Si", 0.2918, 0.5932, 0.5412], ["B", 0.974, 0.3265, 0.3042], ["O", 0.4958, 0.7404, 0.81], ["O", 0.3423, 0.6452, 0.3052], ["B", 0.6156, 0.6029, 0.4074], ["B", 0.6677, 0.7981, 0.6186], ["Si", 0.9647, 0.5633, 0.3108], ["B", 0.4895, 0.3909, 0.2606], ["Si", 0.0026, 0.7278, 0.7045], ["Si", 0.4355, 0.4413, 0.7044], ["O", 0.4385, 0.3246, 0.8271], ["O", 0.3723, 0.7475, 0.5654], ["O", 0.846, 0.5962, 0.3307], ["O", 0.7382, 0.7201, 0.2747], ["B", 0.7184, 0.0395, 0.8774], ["B", 0.4945, 0.2403, 0.819], ["Si", 0.4333, 0.0844, 0.6522], ["O", 0.7577, 0.2714, 0.7838], ["O", 0.8703, 0.4401, 0.8584], ["O", 0.6872, 0.544, 0.4281], ["O", 0.2929, 0.0995, 0.6476], ["O", 0.1156, 0.3966, 0.3155], ["O", 0.0677, 0.0711, 0.6315], ["O", 0.3655, 0.7349, 0.66], ["Si", 0.7826, 0.0531, 0.3231], ["O", 0.3616, 0.4613, 0.6568], ["B", 0.7214, 0.1628, 0.3986], ["Si", 0.0309, 0.518, 0.837], ["O", 0.0969, 0.6089, 0.3474], ["Si", 0.208, 0.553, 0.3408], ["O", 0.3158, 0.617, 0.4839], ["O", 0.9108, 0.1855, 0.2946], ["O", 0.2615, 0.1292, 0.4358], ["O", 0.1671, 0.1908, 0.8153], ["O", 0.435, 0.9361, 0.7815], ["O", 0.1187, 0.855, 0.2157], ["O", 0.0236, 0.6272, 0.5913], ["B", 0.7513, 0.5502, 0.5453], ["O", 0.9466, 0.2057, 0.7621], ["O", 0.5842, 0.6577, 0.6133], ["O", 0.5009, 0.581, 0.7385], ["O", 0.2707, 0.5519, 0.3924], ["O", 0.1255, 0.5073, 0.5528], ["O", 0.2112, 0.8575, 0.2954], ["O", 0.0653, 0.0545, 0.5065], ["Si", 0.4029, 0.6094, 0.7756], ["B", 0.4453, 0.0466, 0.7554], ["O", 0.1568, 0.0541, 0.3255], ["O", 0.5007, 0.3861, 0.6016], ["O", 0.0863, 0.6845, 0.835], ["Si", 0.0589, 0.0303, 0.8277], ["O", 0.8843, 0.3393, 0.6972], ["O", 0.5672, 0.2357, 0.639], ["O", 0.355, 0.2861, 0.2727], ["O", 0.3164, 0.4692, 0.8095], ["O", 0.8091, 0.8523, 0.6253], ["O", 0.9113, 0.9781, 0.8004], ["O", 0.8573, 0.9375, 0.4556], ["O", 0.3067, 0.3055, 0.3663], ["Si", 0.3106, 0.3212, 0.7966], ["Si", 0.1055, 0.9353, 0.5267], ["O", 0.2604, 0.5794, 0.2248], ["B", 0.9412, 0.937, 0.4912], ["O", 0.0079, 0.8697, 0.6874], ["O", 0.1604, 0.7519, 0.7036], ["H", 0.8505, 0.9235, 0.2015], ["H", 0.1464, 0.9536, 0.2178], ["H", 0.96, 0.327, 0.194], ["H", 0.4432, 0.396, 0.1924], ["H", 0.2033, 0.4766, 0.8549], ["H", 0.1052, 0.0278, 0.9076], ["H", 0.8713, 0.0146, 0.904], ["H", 0.8632, 0.7744, 0.8701]]}, "structure_after_r2scan": {"lattice_angstrom": [[10.97, 0.0, 0.0], [-5.485, 9.5, 0.0], [0.0, 0.0, 27.663]], "sites_fractional": [["W", 0.1863, 0.7241, 0.0458], ["S", 0.8528, 0.3906, 0.9889], ["S", 0.8528, 0.3907, 0.1023], ["W", 0.3536, 0.0574, 0.0456], ["S", 0.0199, 0.7238, 0.9887], ["S", 0.0195, 0.7237, 0.1026], ["W", 0.1862, 0.224, 0.0456], ["S", 0.8532, 0.8893, 0.9895], ["S", 0.8535, 0.89, 0.1021], ["W", 0.353, 0.5576, 0.0457], ["S", 0.0193, 0.2236, 0.9887], ["S", 0.0188, 0.2234, 0.102], ["W", 0.5193, 0.8901, 0.0459], ["S", 0.1864, 0.5578, 0.989], ["S", 0.1862, 0.5574, 0.1024], ["W", 0.5198, 0.3905, 0.0455], ["S", 0.1866, 0.0574, 0.989], ["S", 0.187, 0.0576, 0.1023], ["W", 0.6858, 0.7234, 0.0458], ["S", 0.3528, 0.3908, 0.9889], ["S", 0.353, 0.3907, 0.1023], ["W", 0.8525, 0.0566, 0.0456], ["S", 0.5195, 0.7239, 0.989], ["S", 0.5192, 0.7235, 0.1026], ["W", 0.6861, 0.2239, 0.0457], ["S", 0.3531, 0.8903, 0.9889], ["S", 0.3529, 0.8907, 0.1025], ["W", 0.8531, 0.5575, 0.0456], ["S", 0.52, 0.224, 0.9888], ["S", 0.5197, 0.224, 0.1025], ["W", 0.0201, 0.8902, 0.0458], ["S", 0.6863, 0.5572, 0.9888], ["S", 0.6865, 0.5571, 0.1024], ["W", 0.0196, 0.3908, 0.0455], ["S", 0.6853, 0.0571, 0.9894], ["S", 0.6862, 0.0571, 0.1026], ["O", 0.2842, 0.611, 0.7483], ["O", 0.1533, 0.9426, 0.5789], ["O", 0.6073, 0.8678, 0.6174], ["Si", 0.843, 0.018, 0.7568], ["O", 0.9423, 0.6753, 0.7584], ["O", 0.8487, 0.9964, 0.3583], ["O", 0.071, 0.1671, 0.4091], ["O", 0.4237, 0.1195, 0.3374], ["O", 0.7856, 0.1634, 0.8748], ["O", 0.1147, 0.4913, 0.6753], ["Si", 0.2371, 0.2346, 0.4159], ["O", 0.6336, 0.5486, 0.5246], ["B", 0.1655, 0.8005, 0.2569], ["Si", 0.9324, 0.9358, 0.661], ["O", 0.0139, 0.0378, 0.2106], ["Si", 0.329, 0.1945, 0.3238], ["B", 0.029, 0.4889, 0.5871], ["O", 0.9051, 0.6, 0.6645], ["Si", 0.231, 0.6397, 0.698], ["O", 0.3548, 0.4785, 0.564], ["O", 0.6885, 0.1101, 0.3597], ["O", 0.7998, 0.4914, 0.5096], ["O", 0.257, 0.8965, 0.3924], ["Si", 0.8981, 0.3092, 0.7575], ["O", 0.4182, 0.9481, 0.6187], ["O", 0.5063, 0.6174, 0.4284], ["O", 0.5717, 0.9648, 0.8528], ["O", 0.7381, 0.93, 0.8938], ["O", 0.939, 0.3785, 0.6172], ["O", 0.5562, 0.3882, 0.6877], ["B", 0.1427, 0.4148, 0.2164], ["Si", 0.6564, 0.4623, 0.4795], ["Si", 0.2775, 0.963, 0.3385], ["O", 0.3231, 0.2897, 0.7415], ["O", 0.7955, 0.5878, 0.5905], ["O", 0.5237, 0.4498, 0.2164], ["Si", 0.5404, 0.8858, 0.8015], ["O", 0.9383, 0.806, 0.5077], ["O", 0.4467, 0.1296, 0.7877], ["O", 0.8546, 0.6907, 0.8435], ["B", 0.0883, 0.1662, 0.2134], ["O", 0.7203, 0.8822, 0.2012], ["O", 0.0146, 0.3964, 0.2051], ["O", 0.0206, 0.4461, 0.7843], ["B", 0.5655, 0.1991, 0.4515], ["O", 0.6508, 0.6566, 0.3611], ["Si", 0.3016, 0.9898, 0.4422], ["Si", 0.7101, 0.6161, 0.3139], ["Si", 0.3407, 0.5278, 0.4405], ["Si", 0.9964, 0.7333, 0.813], ["B", 0.5492, 0.3314, 0.6424], ["B", 0.976, 0.399, 0.6649], ["O", 0.6577, 0.9254, 0.2903], ["O", 0.5924, 0.4575, 0.2977], ["O", 0.8282, 0.142, 0.43], ["B", 0.1693, 0.0316, 0.617], ["O", 0.5937, 0.2446, 0.8576], ["O", 0.4253, 0.0394, 0.709], ["O", 0.0069, 0.997, 0.8849], ["O", 0.8915, 0.4085, 0.2963], ["O", 0.6871, 0.2449, 0.4268], ["Si", 0.7488, 0.2714, 0.8463], ["O", 0.5432, 0.2957, 0.4753], ["O", 0.1701, 0.3025, 0.2157], ["Si", 0.4391, 0.8139, 0.6167], ["O", 0.6781, 0.9568, 0.7667], ["O", 0.2129, 0.9014, 0.4892], ["O", 0.1036, 0.9036, 0.8129], ["Si", 0.4497, 0.4846, 0.6089], ["B", 0.9077, 0.5995, 0.615], ["O", 0.468, 0.0581, 0.4525], ["Si", 0.6498, 0.8092, 0.2518], ["B", 0.3541, 0.6196, 0.2603], ["O", 0.866, 0.9882, 0.7018], ["Si", 0.9061, 0.0574, 0.4118], ["O", 0.1306, 0.4689, 0.8739], ["O", 0.4842, 0.7019, 0.2422], ["O", 0.299, 0.3666, 0.4522], ["O", 0.0474, 0.6709, 0.2604], ["Si", 0.2867, 0.5704, 0.5443], ["B", 0.9499, 0.3248, 0.3025], ["O", 0.4904, 0.722, 0.8099], ["O", 0.3257, 0.6141, 0.3087], ["B", 0.6095, 0.6033, 0.4061], ["B", 0.6635, 0.7812, 0.6206], ["Si", 0.969, 0.5769, 0.3077], ["B", 0.4972, 0.3937, 0.2614], ["Si", 0.0037, 0.717, 0.7043], ["Si", 0.4328, 0.4167, 0.7067], ["O", 0.4229, 0.2959, 0.8325], ["O", 0.3637, 0.7247, 0.5687], ["O", 0.8549, 0.6175, 0.3264], ["O", 0.7287, 0.7289, 0.2731], ["B", 0.7005, 0.0196, 0.8754], ["B", 0.4887, 0.2198, 0.8257], ["Si", 0.4256, 0.0699, 0.6525], ["O", 0.7535, 0.2598, 0.7874], ["O", 0.8731, 0.4261, 0.8622], ["O", 0.6727, 0.5368, 0.4279], ["O", 0.2903, 0.0905, 0.6426], ["O", 0.0842, 0.3766, 0.3205], ["O", 0.0616, 0.0556, 0.6294], ["O", 0.3668, 0.7159, 0.6635], ["Si", 0.7661, 0.0514, 0.3237], ["O", 0.3563, 0.4324, 0.6588], ["B", 0.7324, 0.1624, 0.4051], ["Si", 0.0321, 0.5017, 0.8399], ["O", 0.0907, 0.6058, 0.3474], ["Si", 0.1885, 0.5333, 0.3437], ["O", 0.3072, 0.5934, 0.4869], ["O", 0.8751, 0.1847, 0.2909], ["O", 0.2719, 0.1168, 0.4332], ["O", 0.1536, 0.1683, 0.8155], ["O", 0.4202, 0.9033, 0.7743], ["O", 0.19, 0.869, 0.2142], ["O", 0.021, 0.6096, 0.5896], ["B", 0.7533, 0.552, 0.5442], ["O", 0.9355, 0.1859, 0.7631], ["O", 0.5777, 0.6402, 0.6191], ["O", 0.4953, 0.5586, 0.7396], ["O", 0.244, 0.5261, 0.3963], ["O", 0.1214, 0.4807, 0.5572], ["O", 0.2581, 0.8556, 0.2959], ["O", 0.0683, 0.0407, 0.5023], ["Si", 0.3975, 0.5874, 0.7768], ["B", 0.4322, 0.026, 0.7573], ["O", 0.1823, 0.0386, 0.3244], ["O", 0.5096, 0.3763, 0.6025], ["O", 0.0864, 0.668, 0.8363], ["Si", 0.0431, 0.0067, 0.8273], ["O", 0.8798, 0.3309, 0.7007], ["O", 0.5652, 0.2162, 0.6383], ["O", 0.3725, 0.2712, 0.2717], ["O", 0.3123, 0.4475, 0.8107], ["O", 0.8052, 0.835, 0.6256], ["O", 0.9008, 0.9523, 0.7965], ["O", 0.8652, 0.9263, 0.4488], ["O", 0.3194, 0.2958, 0.3641], ["Si", 0.3018, 0.2964, 0.7993], ["Si", 0.1044, 0.9202, 0.5237], ["O", 0.2475, 0.5433, 0.2281], ["B", 0.9451, 0.9242, 0.4853], ["O", 0.0084, 0.8595, 0.6875], ["O", 0.161, 0.7387, 0.7038], ["H", 0.8227, 0.9295, 0.2001], ["H", 0.2637, 0.966, 0.215], ["H", 0.9459, 0.3054, 0.1928], ["H", 0.4484, 0.3974, 0.1937], ["H", 0.2064, 0.4619, 0.8587], ["H", 0.0843, 0.0436, 0.9073], ["H", 0.8386, 0.9697, 0.8993], ["H", 0.8514, 0.6658, 0.8771]]}, "definitions": "The barrier for holes is the channel's valence edge less the insulator's, and that for electrons is the insulator's conduction edge less the channel's. By our own rule, the glass's valence edge passes over one filled level for every 20 anions, which in oxides usually puts it 0.2 to 0.7 eV under the highest, and with nitrogen can put it further. Its conduction edge passes over up to as many empty levels that are spread over fewer than ten atoms.", "run_times": ["r²SCAN and HSE06 on the channel in our DFT code, 2 runs (3 to 12 atoms): 22 to 28 s each on 16 vCPUs (AMD EPYC, Intel Xeon).", "melt, quench and vibrations of the glass with PET-MAD, 6 runs (126 atoms): 2,717 to 3,313 s each on 4 vCPUs (AMD EPYC).", "r²SCAN relaxation of the glass in our DFT code, 6 runs (126 atoms): 132 to 753 s each on 16 vCPUs (AMD EPYC, Intel Xeon).", "levels of the glass in our DFT code, once with HSE06 and twice with dielectric-dependent PBE0, 6 runs (126 atoms): 256 to 640 s each on 16 vCPUs (AMD EPYC, Intel Xeon).", "melt and quench of the film with PET-MAD, 16 runs (152 atoms): 2,325 to 2,898 s each on 4 vCPUs (AMD EPYC).", "relaxation of the sheet on the film with PET-MAD and D3, 16 runs (188 atoms): 467 to 766 s each on 4 vCPUs (AMD EPYC).", "r²SCAN+rVV10 relaxation of the stack in our DFT code, 16 runs (188 atoms): 66 to 157 s each on 16 vCPUs (AMD EPYC, Intel Xeon)."]}